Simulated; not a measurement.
{"formula": "Co2GaGe", "space_group": "P4/mmm", "property": "Bader charges", "method": {"name": "r²SCAN, with Bader's analysis of the density", "program": "our DFT code", "known_error": "In our tests on over 100 crystals, our DFT code's and VASP's mean charges of an element differed by 0.01 e in the median, and by about 0.3 e at most, in perchlorates, where our DFT code's match a calculation with all the electrons."}, "notes": ["A Bader charge is not an oxidation state: in a salt it's usually smaller, and in an alloy it also counts how the atoms share the space.", "Our own script averages the atoms' charges, and gives any maximum of the density on a bond between two like atoms of a non-metal or metalloid to those atoms.", "Electrons between the atoms, as in an electride, count as an atom's unless the density has a maximum there.", "The remaining notes are on the crystal's structure and ground state.", "r²SCAN puts the magnetic metals Cr, Fe and Co too low in energy beside many of their compounds, so one that has been made can seem unstable, most of all where that element is among its competing phases.", "r²SCAN can give a metal moments that are too large, or that the real one lacks, and can choose the wrong order."], "structure": {"cell": {"a": 2.869, "c": 5.744}, "sites": [["Co", "2g", 0, 0, 0.259], ["Ga", "1c", 0.5, 0.5, 0], ["Ge", "1d", 0.5, 0.5, 0.5]], "relaxed_in": "r²SCAN", "starting_structure": "a calculated one from the Alexandria database"}, "values": {"mean_charges_e": {"Co": -0.22, "Ga": 0.33, "Ge": 0.12}, "mean_basin_volumes_Å3": {"Co": 11.5, "Ga": 11.8, "Ge": 12.5}}, "ground_state": {"method": "r²SCAN", "program": "our DFT code", "energy_above_hull_meV_per_atom": 90, "magnetic_order": "ferromagnetic"}, "run_times": {"this_property": ["Our DFT code, r²SCAN single point with Bader charges (4 atoms, 4,096 k-points, spin-polarised): 44 s on 4 vCPUs (AMD EPYC)."]}}